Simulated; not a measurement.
{"formula": "Sc2CoNiAl4", "space_group": "Amm2", "property": "relaxed structure and formation energy", "method": {"name": "r²SCAN", "program": "dft", "known_error": "On alloys and other crystals with few anions or none in our tests, it missed measured formation enthalpies by 0.05 eV per atom and volumes by 1.5% on average. Its competing phases and elements may have used one too. Put on one zero, their energies agreed within 0.13 meV per atom in nine of ten, but about one magnetic run in fifty ended in another state."}, "notes": ["A learned potential took the relaxation's first steps, and DFT finished it. No distortion of lower symmetry was looked for, except any that an order of spins or orbitals brings, so the crystal may be unstable against one.", "The hull is built from a list of measured and predicted phases of these elements, in the same method. Most of those were relaxed by a learned potential and then loosely by DFT, which in a few left the potential's cell as it was.", "In our tests the cohesive energies of 22 transition metals missed by 0.4 eV per atom on average, and a compound carries its elements' errors in proportion.", "The states at the Fermi level are averaged over about 0.1 eV.", "A label such as Sc1 counts that element's sites, in the structure's order.", "Our list of phases has no other structure of this formula, so none was compared.", "r²SCAN puts the magnetic metals Cr, Fe and Co too low in energy beside many of their compounds, so one that has been made can seem unstable, most of all where that element is among its competing phases. In our tests, the formation energies of CoSb, Co₂P, Zr₂Co, HfCo₂, FeGe, FeSi and Cr₃Si lay about 0.1 to 0.2 eV per atom above measured ones, but those of Pt's alloys with Cr or Fe (CrPt₃, FePt, FePt₃ and Fe₃Pt) lay about as far below."], "structure": {"cell": {"a": 6.733, "b": 3.969, "c": 9.426}, "sites": [["Sc", "2a", 0, 0, 0], ["Sc", "2b", 0.5, 0, 0.1298], ["Co", "2a", 0, 0, 0.2746], ["Ni", "2b", 0.5, 0, 0.8524], ["Al", "4c", 0.1965, 0, 0.7144], ["Al", "4c", 0.3015, 0, 0.414]], "relaxed_in": "r²SCAN", "before_relaxation": {"source": "a calculated one from the Open Quantum Materials Database", "space_group": "Amm2", "cell": {"a": 6.737, "b": 3.999, "c": 9.452}, "sites": [["Sc", "2a", 0, 0, 0], ["Sc", "2b", 0.5, 0, 0.1309], ["Co", "2a", 0, 0, 0.2747], ["Ni", "2b", 0.5, 0, 0.8529], ["Al", "4c", 0.1972, 0, 0.7125], ["Al", "4c", 0.3007, 0, 0.4167]]}}, "values": {"formation_energy_eV_per_atom": -0.6, "energy_above_hull_meV_per_atom": 12, "cohesive_energy_eV_per_atom": 4.57, "band_gap_eV": 0.0, "states_at_fermi_level_per_eV_per_atom": 0.59, "unenhanced_sommerfeld_coefficient_mJ_per_K2_per_mol_of_atoms": 1.38, "density_g_per_cm3": 4.16, "volume_Å3_per_atom": 15.74, "magnetic_order": "none", "dimensions_of_bonding": 3, "is_polar": true, "nearest_neighbours_Å": {"Co–Al": 2.42, "Ni–Al": 2.42, "Sc–Co": 2.59, "Sc–Ni": 2.61}, "neighbours": {"Sc1": "3 Co (1 at 2.59 and 2 at 2.91 Å), 10 Al (4 at 2.95, 2 at 3.00 and 4 at 3.13 Å) and 2 Sc at 3.58 Å", "Sc2": "3 Ni (1 at 2.61 and 2 at 2.89 Å), 10 Al (4 at 2.96, 2 at 2.99 and 4 at 3.14 Å) and 2 Sc at 3.58 Å", "Co": "6 Al (2 at 2.42 and 4 at 2.45 Å) and 3 Sc (1 at 2.59 and 2 at 2.91 Å)", "Ni": "6 Al (2 at 2.42 and 4 at 2.46 Å) and 3 Sc (1 at 2.61 and 2 at 2.89 Å)", "Al1": "1 Ni at 2.42 Å, 2 Co at 2.45 Å, 4 Al (1 at 2.65, 2 at 2.82 and 1 at 2.92 Å) and 5 Sc (2 at 2.96, 1 at 3.00 and 2 at 3.13 Å)", "Al2": "1 Co at 2.42 Å, 2 Ni at 2.46 Å, 4 Al (1 at 2.67, 2 at 2.82 and 1 at 2.92 Å) and 5 Sc (2 at 2.95, 1 at 2.99 and 2 at 3.14 Å)"}, "shortest_distances_of_other_pairs_Å": {"Co–Co": 3.97, "Ni–Ni": 3.97, "Co–Ni": 3.98}, "lowest_mixture_of_other_formulas": [{"formula": "ScNiAl2", "space_group": "Cmcm", "share_of_atoms": 0.5, "formation_energy_eV_per_atom": -0.686, "structure_is_from": "the Materials Project"}, {"formula": "Sc2CoAl3", "space_group": "P6_3/mmc", "share_of_atoms": 0.375, "formation_energy_eV_per_atom": -0.536, "structure_is_by_analogy": true}, {"formula": "CoAl", "space_group": "Pm-3m", "share_of_atoms": 0.125, "formation_energy_eV_per_atom": -0.537, "structure_is_from": "the Materials Project"}], "energy_above_that_mixture_meV_per_atom": 12}, "notes_on_the_results": {"notes": ["The formation energy is relative to hcp Sc (ferromagnetic in r²SCAN, unlike the real metal; the moments lower that metal by about 40 meV per Sc atom), ferromagnetic fcc Co (lower in r²SCAN than its usual form), ferromagnetic fcc Ni and fcc Al.", "No lower state came from starting with parallel or opposed spins."]}, "run_times": {"relaxation_and_ground_state": ["The learned potential PET-OMat, first guess at the structure, which DFT may not use (8 atoms): 6 s on 4 vCPUs (AMD EPYC).", "r²SCAN single point, 8 runs (8 atoms): from 10 s (72 k-points, spin-polarised) to 25 s (800 k-points) on 4 vCPUs (AMD EPYC), summing to 2.2 min.", "r²SCAN single point, 4 runs (16 atoms, spin-polarised, light settings): from 19 s (120 k-points) to 32 s (144 k-points) on 16 vCPUs (AMD EPYC), summing to 1.7 min.", "r²SCAN relaxation (8 atoms, 288 k-points, 6 steps): 16 s on 16 vCPUs (AMD EPYC).", "r²SCAN single point with band energies (8 atoms, 400 k-points, bands at 295 k-points): 14 s on 16 vCPUs (AMD EPYC).", "Together these used 44 vCPU-minutes."]}}